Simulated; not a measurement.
{"formula": "CaYAsSe", "space_group": "R3m", "property": "effective masses", "method": {"name": "r²SCAN+rVV10 without spin–orbit coupling or phonons, as the bare bands' conductivity masses, averaged over each edge's carriers at 300 K", "program": "The DFT code and BoltzTraP2 26.3.1", "known_error": "In our tests against HSE06 with spin–orbit coupling, r²SCAN's mean masses were 8% off for the electrons of 12 semiconductors and 13% off for the holes of nine, which were mostly too light."}, "notes": ["A carrier's mass is the harmonic mean over directions.", "The distance to the next band is the least at one k-point, among the states within 0.1 eV of the edge.", "Spin–orbit coupling splits a degenerate valence top, and can make the holes' density-of-states mass lighter.", "Coordinates of k are in the reciprocal axes of the conventional cell."], "caution": "The crystal's structure or ground state is in some doubt; see the notes after the results.", "structure": {"cell": {"a": 4.145, "c": 20.466}, "sites": [["Ca", "3a", 0, 0, 0], ["Y", "3a", 0, 0, 0.4921], ["As", "3a", 0, 0, 0.7506], ["Se", "3a", 0, 0, 0.2446]], "relaxed_in": "r²SCAN+rVV10", "starting_structure": "a calculated one from the Alexandria database"}, "values": {"electron_mass_mₑ": 0.32, "electron_masses_by_direction_mₑ": {"in the ab plane": 0.31, "along c": 0.33}, "electron_density_of_states_mass_mₑ": 0.88, "effective_density_of_conduction_states_at_300_K_per_cm3": 2.1e+19, "conduction_bottom_at": "zone-boundary point k = (0, 0.5, 1)", "distance_to_the_next_conduction_band_eV": 2.76, "hole_mass_mₑ": 0.5, "hole_masses_by_direction_mₑ": {"in the ab plane": 0.45, "along c": 0.64}, "hole_density_of_states_mass_mₑ": 0.78, "effective_density_of_valence_states_at_300_K_per_cm3": 1.7e+19, "valence_top_at": "Γ", "distance_to_the_next_valence_band_eV": 0.0}, "ground_state": {"method": "r²SCAN+rVV10", "program": "dft", "energy_above_hull_meV_per_atom": 79, "magnetic_order": "none"}, "notes_on_the_results": {"notes": ["Two bands meet at the valence top, to within 5 meV.", "The remaining notes are on the crystal's structure and ground state.", "At its size, the gap in r²SCAN+rVV10 is typically 20 to 40% too narrow, by our tests, and can be under half the real one."]}, "run_times": {"this_property": ["r²SCAN+rVV10 single point with band energies, 6 runs (4 atoms, 256 k-points): from 13 s (bands at 58 k-points) to 21 s (bands at 320 k-points) on 4 vCPUs (AMD EPYC), summing to 1.8 min.", "BoltzTraP2, band interpolation and Boltzmann transport (4 atoms, 4 bands, 691 irreducible k-points): 38 s on 4 vCPUs (AMD EPYC).", "Together these used 9.5 vCPU-minutes."]}}